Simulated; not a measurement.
{"formula": "Pb2HgF6", "space_group": "Immm", "property": "band gap", "method": {"name": "HSE06, without phonons or spin–orbit coupling, but for the values that name the coupling", "program": "dft"}, "notes": ["HSE06's band edges were sought on its k-mesh, at points where the ground state's bands lie at or near their edges, and where its own levels pointed to a narrower gap. So a place that symmetry doesn't fix is usually taken from those bands, and is only rough.", "The change that spin–orbit coupling makes to the gap is from HSE06 made self-consistent with it.", "In our tests on five halides of Tl or Pb, HSE06's gap with the coupling was 0.4 to 1.0 eV narrower than the measured one.", "Coordinates of k are in the reciprocal axes of the conventional cell."], "values": {"band_gap_eV": 4.17, "gap_type": "indirect", "valence_top_at": "near k = (0.33, 0, 0)", "conduction_bottom_at": "near k = (0, 0.37, 1)", "least_direct_gap_eV": 4.43, "least_direct_gap_at": "near k = (0, 0.52, 0)", "band_gap_with_spin_orbit_eV": 4.08, "least_direct_gap_with_spin_orbit_eV": 4.35}, "structure": {"cell": {"a": 4.129, "b": 5.779, "c": 12.221}, "sites": [["Pb", "4i", 0, 0, 0.3372], ["Hg", "2a", 0, 0, 0], ["F", "4h", 0, 0.2595, 0.5], ["F", "8l", 0, 0.2432, 0.1577]], "relaxed_in": "r²SCAN", "starting_structure": "a calculated one from the Alexandria database"}, "ground_state": {"method": "r²SCAN", "program": "dft", "energy_above_hull_meV_per_atom": 0, "band_gap_eV": 3.18, "band_gap_with_spin_orbit_eV": 3.11, "magnetic_order": "none"}, "notes_on_the_results": {"on_the_method": {"known_error": "In our tests on ten ionic halides to which it gave 4 to 6 eV, HSE06 was 1.1 to 2.6 eV narrower than the measured band gap."}}, "run_times": {"this_property": ["HSE06 single point with band energies, 2 runs (9 atoms): 6 s (32 k-points, bands at 3 k-points) and 8 s (48 k-points, bands at 6 k-points) on 16 vCPUs (AMD EPYC).", "HSE06+SOC single point with band energies (9 atoms, 32 k-points, bands at 3 k-points): 40 s on 16 vCPUs (AMD EPYC).", "Together these used 14 vCPU-minutes."]}}